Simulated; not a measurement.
{"formula": "FeCl2", "space_group": "C2/m", "property": "a structure, formation energy and energy above competing phases from up to four learned potentials", "method": {"name": "a look by learned potentials, starting from the crystal as relaxed in r²SCAN+U+rVV10 (U = 2.5 eV on Fe)", "program": "UPET 0.3.1; MACE 0.3.16; ASE 3.30", "run_in": "the learned potential PET-OMATPES", "as_run": ["Learned potentials relaxed the crystal again, with its symmetry kept, so the structure and all values here come from their relaxations and not from DFT's. They give no moments and no gap. This is PET-OMATPES's structure."], "in_general": "Up to four learned potentials, and not DFT, relax the crystal, its elements and its likeliest competing phases: PET-MAD 1.6 and PET-OMATPES, which learned r²SCAN, and PET-OMat and MACE-MPA-0, which learned PBE. The first that suits it gives the values. None has dispersion or tells magnetic orders apart. For nine in ten dense, nonmagnetic crystals, volume was within 1% of r²SCAN's, and energy above competing phases within 25 meV per atom. ASE relaxes each structure, and our own scripts compare their energies. A gas is taken as a solid, with a fixed correction to r²SCAN's gas in the potentials that learned that functional."}, "notes": ["potential | learned from | space group | volume (Å³ per atom) | formation energy (eV per atom) | height above the lowest mixture (meV per atom) | height above the formula's lowest other listed structure (meV per atom)", "Fixed settings of the potentials' relaxations of a crystal and its competing phases, unless a run says otherwise: BFGS moves the atoms and the cell together, in steps of up to 0.15 Å, until the forces are under 0.003 eV/Å or ten energies in a row lie within 0.04 meV per atom. It stops after 300 steps, or fewer in a cell of over 20 atoms, and has then settled only if its energy moved by under 2 meV per atom in the last fifth of those steps."], "caution": "Some of these results are doubtful; see the notes after them.", "values": {"volume_in_a_learned_potential_at_its_own_relaxed_structure_in_Å³_per_atom": 22.13, "formation_energy_in_a_learned_potential_at_its_own_relaxed_structures_in_eV_per_atom": -1.08, "energy_above_competing_phases_in_a_learned_potential_at_its_own_relaxed_structures_in_meV_per_atom": -106}, "structure": {"cell": {"a": 6.283, "b": 3.543, "c": 6.211, "beta": 110.34}, "sites": [["Fe", "2a", 0, 0, 0], ["Cl", "4i", 0.2529, 0, 0.7629]], "relaxed_in": "r²SCAN+U+rVV10 (U = 2.5 eV on Fe)", "starting_structure": "a calculated one from the Materials Project"}, "notes_on_the_results": {"notes": ["Learned potentials relaxed the crystal again, with its symmetry kept, so the structure and all values here come from their relaxations and not from DFT's. They give no moments and no gap. This is PET-OMATPES's structure.", "Relaxed FeCl₂: space group C2/m, which is within 0.1 Å of space group R-3m, 3 atoms in the primitive cell, 22.13 Å³ per atom, 3.17 g/cm³", "{\"group\": \"C2/m\", \"cell\": {\"a\": 6.15, \"b\": 3.546, \"c\": 6.434, \"beta\": 108.89}, \"sites\": [[\"Fe\", \"2a\", 0, 0, 0], [\"Cl\", \"4i\", 0.2569, 0, 0.7739]]}", "Neighbours: Fe has 6 Cl at 2.47 Å [FeCl₆ octahedron]. Cl has 3 Fe at 2.47 Å. The shortest Fe–Fe distance is 3.55 Å.", "The strongest bonds, judged by their lengths, form layers, and the shortest contact between those is Cl–Cl at 3.90 Å.", "PET-OMATPES | r²SCAN | R-3m | 22.13 | −1.080 | −106 | 1", "MACE-MPA-0 | PBE | R-3m | 23.83 | −0.714 | −32 | 19", "Each potential's energies are on its own scale. It relaxed the elements too, and the listed phases that were likeliest to compete: one compound of another formula and 2 other structures of this formula. In PET-OMATPES the energy above these competing phases is −106 meV per atom, which is the height above the mixture. The crystal lies within 5 meV per atom of the lowest other listed structure in that potential, which counts as a tie.", "PET-MAD is left out, since it learned from calculations without spin. PET-OMat gave no structure, since the crystal's parts lie further apart than it can feel. Given the above, the following numbers count as no result, and can be far off. PET-MAD gave a volume of 19.27 Å³ per atom, a formation energy of −1.063 eV per atom, a height of −336 meV per atom above the lowest mixture and a height of −2 meV per atom above the formula's lowest other listed structure. PET-OMat, which ended with a gap too wide for it to feel across, gave a volume of 23.69 Å³ per atom, a formation energy of −0.709 eV per atom, a height of −28 meV per atom above the lowest mixture and a height of 30 meV per atom above the formula's lowest other listed structure.", "In each potential, the lowest mixture is 92% Fe₃Cl₈ (from OQMD, space group C2/m) and 8% elemental Fe (space group Im-3m), by atoms. In PET-OMATPES and PET-MAD, the formula's lowest other listed structure is FeCl₂ (from the Materials Project, space group P-3m1). In MACE-MPA-0 and PET-OMat, it is FeCl₂ (from Alexandria, space group Ibam).", "PET-OMATPES learned plain r²SCAN, with no Hubbard U and no fitted references, so its energies aren't on the scale of a ground state in r²SCAN+U+rVV10. This crystal's bonds form no network in three dimensions. If its parts are held together only weakly, the volume can be far off, since the energy then changes little with the gaps between them and no potential has dispersion.", "Relaxing the crystal took 22 steps in PET-OMATPES and 24 steps in MACE-MPA-0."], "on_the_method": {"caveats": ["PET-OMATPES learned plain r²SCAN, with no Hubbard U and no fitted references, so its energies aren't on the scale of a ground state in r²SCAN+U+rVV10. This crystal's bonds form no network in three dimensions. If its parts are held together only weakly, the volume can be far off, since the energy then changes little with the gaps between them and no potential has dispersion."]}}, "run_times": {"this_calculation": ["The learned potentials MACE-MPA-0, PET-MAD, PET-OMat and PET-OMATPES, relaxation in each, 7 runs: from 21 s (1 atom) to 40 s (11 atoms) on 4 vCPUs, summing to 3.2 min."]}}